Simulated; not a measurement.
{"formula": "CaNi3Ge2", "space_group": "P6_3/mmc", "property": "band gap", "method": {"name": "HSE06, without phonons or spin–orbit coupling", "program": "dft", "known_error": "In our tests HSE06 closed several narrow gaps, of up to 0.3 eV, and an optical one of 0.75 eV. A zero can also be false where the real crystal has a lower symmetry."}, "structure": {"cell": {"a": 3.984, "c": 13.526}, "sites": [["Ca", "2b", 0, 0, 0.25], ["Ni", "2a", 0, 0, 0], ["Ni", "4f", "1/3", "2/3", 0.0756], ["Ge", "4f", "1/3", "2/3", 0.6004]], "relaxed_in": "r²SCAN", "starting_structure": "a calculated one from the Open Quantum Materials Database"}, "values": {"band_gap_eV": 0.0}, "ground_state": {"method": "r²SCAN", "program": "dft", "energy_above_hull_meV_per_atom": 0, "band_gap_eV": 0.0, "magnetic_order": "none"}, "run_times": {"this_property": ["HSE06 single point with band energies (12 atoms, 98 k-points, bands at 6 k-points): 31 s on 16 vCPUs (AMD EPYC)."]}}